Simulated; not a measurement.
{"formula": "MnNi4Ga", "space_group": "C2/m", "property": "electric field gradients and quadrupole couplings", "method": {"name": "r²SCAN", "program": "our DFT code", "known_error": "In our tests on 74 crystals, none a known magnet or with a U, 83 quadrupole couplings lay typically 10% from the measured ones, but small ones can be far off, and in four salts with nearly degenerate d orbitals Fe's Mössbauer splittings were mostly 1.6 to 3 times too large."}, "notes": ["The gradients are for atoms at rest. Vzz is the tensor's principal value of largest size. A coupling is the size of eQVzz/h, for the isotope's tabulated quadrupole moment Q (Stone, IAEA, INDC(NDS)-0833, 2021). A site's number counts its element's sites in the structure's order.", "The gradients are those of the magnetic state, whose order, uneven filling of the orbitals or slight distortion can give a site a gradient or an asymmetry that the structure's symmetry forbids. Where it makes a site's atoms differ, the largest is given. An NQR line leaves out the hyperfine field of that order, which would split it.", "The remaining notes are on the crystal's structure and ground state.", "r²SCAN can give a metal moments that are too large, or that the real one lacks, and can choose the wrong order."], "caution": "Some of these results are doubtful; see the notes after them.", "structure": {"cell": {"a": 8.069, "b": 3.451, "c": 5.166, "beta": 108.55}, "sites": [["Mn", "2a", 0, 0, 0], ["Ni", "4i", 0.3321, 0, 0.1656], ["Ni", "4i", 0.3344, 0, 0.6651], ["Ga", "2c", 0, 0, 0.5]], "relaxed_in": "r²SCAN", "starting_structure": "a calculated one from the Alexandria database"}, "values": {"sites": {"Mn": {"Vzz_1e21_V_per_m2": -1.72, "asymmetry": 0.81, "isotope": "55Mn", "quadrupole_coupling_size_MHz": 13.8, "highest_NQR_line_MHz": 3.75}, "Ni1": {"Vzz_1e21_V_per_m2": 1.24, "asymmetry": 0.87, "isotope": "61Ni", "quadrupole_coupling_size_MHz": 4.87, "highest_NQR_line_MHz": 2.73}, "Ni2": {"Vzz_1e21_V_per_m2": 1.45, "asymmetry": 0.28, "isotope": "61Ni", "quadrupole_coupling_size_MHz": 5.7, "highest_NQR_line_MHz": 2.89}, "Ga": {"Vzz_1e21_V_per_m2": -0.92, "asymmetry": 0.1, "Vzz_axis": "at 44° to its shortest bond (to Ni)", "isotope": "69Ga", "quadrupole_coupling_size_MHz": 3.82, "highest_NQR_line_MHz": 1.91}}}, "ground_state": {"method": "r²SCAN", "program": "our DFT code", "energy_above_hull_meV_per_atom": 71, "magnetic_order": "antiferromagnetic"}, "notes_on_the_results": {"notes": ["By Löwdin's projections, Ga's p orbital along the axis of Vzz holds 0.98 electrons, and the two across it 0.92 each on average. These counts move charge from anions to cations, so they compare only between sites with like neighbours, and to about 0.03 electron. In our tests an imbalance of under 0.2 electron followed the gradient poorly.", "The gradient at Ni1 and Ni2 is less sure than the known error says. In our repeats of gradients over 0.3 × 10²¹ V/m² that passed our other checks, our DFT code's and VASP's sizes differed by over a quarter at 17 of 48 sites of Ni and 12 of 44 of Ir, against 4% of all others.", "At Mn, Ni1 and Ni2, a coarser mesh of k-points may change the gradient by up to a quarter, or by 0.04 × 10²¹ V/m² where it is small.", "Where the asymmetry is near 1, Vzz's sign and axis say little."]}, "run_times": {"this_property": ["Our DFT code, r²SCAN single point with electric field gradients, 2 runs (12 atoms, spin-polarised): 85 s (600 k-points) and 3.1 min (1,350 k-points) on 16 vCPUs (AMD EPYC).", "Our DFT code, r²SCAN single point (12 atoms, 600 k-points, spin-polarised): 86 s on 16 vCPUs (AMD EPYC).", "Together these used 95 vCPU-minutes."]}}